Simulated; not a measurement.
{"formula": "RbPbFeBr5", "space_group": "C2/c", "property": "magnetic ordering temperature, exchange couplings and magnons", "method": {"name": "r²SCAN+U+rVV10 (U = 2.5 eV on Fe) fit to collinear orders' energies, with a classical Monte Carlo", "program": "The DFT code and UppASD 6.0.2", "known_error": "On oxides and fluorides with a U it was mostly too low, and came within a quarter of the measured ordering temperature for 7 of 9 in our first test but only 1 of 11 in a second, where it gave 0.1 to 2 times the measured one, and it was far too high for a ferromagnetic iodide."}, "notes": ["These values belong to the calculated collinear order, which may well not be the real one, and another order would have others.", "The couplings are from the energies of collinear orders, with the relaxed crystal held. 12 runs were made, in cells of up to 32 atoms. The k-meshes have 8 to 27 points.", "The Curie–Weiss temperature is much rougher than an ordering temperature, and can have the wrong sign where couplings compete.", "With the same couplings, quantum spins S would have mean-field and Curie–Weiss temperatures (S + 1)/S times as large as these classical ones.", "With a U the couplings and magnons may still be too strong. Classical spins order too low, which can hide that in the temperature.", "The values leave out spin–orbit coupling.", "The remaining notes are on the crystal's structure and ground state.", "In our tests on five chlorides and bromides, the gap in r²SCAN with a U was up to 1.5 eV too narrow.", "With spin–orbit coupling a gap in r²SCAN+U+rVV10 is usually too narrow, so it needn't be nearer the real one than the gap without.", "r²SCAN+U+rVV10 can choose the wrong magnetic order, or give one to a crystal that really has none."], "caution": "Some of these results are doubtful; see the notes after them.", "structure": {"cell": {"a": 9.449, "b": 12.89, "c": 10.316, "beta": 113.09}, "sites": [["Rb", "4e", 0, 0.3598, 0.25], ["Pb", "4a", 0, 0, 0], ["Fe", "4e", 0, 0.6842, 0.25], ["Br", "4e", 0, 0.1033, 0.25], ["Br", "8f", 0.1265, 0.2118, 0.6264], ["Br", "8f", 0.1719, 0.4252, 0.948]], "relaxed_in": "r²SCAN+U+rVV10 (U = 2.5 eV on Fe)", "starting_structure": "a calculated one from the Alexandria database"}, "values": {"neel_temperature_K": null}, "ground_state": {"method": "r²SCAN+U+rVV10", "program": "dft", "energy_above_hull_meV_per_atom": 74, "magnetic_order": "antiferromagnetic"}, "notes_on_the_results": {"notes": ["The fit is too poor for any of the figures below to be given as a value. Such a misfit comes from couplings of more than two spins, from orbitals that are filled differently in different orders, or from longer couplings than could be fitted.", "They are fitted to E = −Σ J e·e over pairs of unit vectors, so a positive J favours parallel spins. There are 4 couplings, out to 8.4 Å, which take in those of longer bonds. Of the couplings, 2 are too small to tell from none, and taken as none. The fit misses the energies by 0.16 meV per spin, where those energies span 0.89 meV per spin. The spins are Fe 4.0 μB, by the orders' net moments.", "The chief couplings in meV, each with the first atom's number of such neighbours and how their spins lie: Fe–Fe −0.18 (2 at 7.01 Å, opposed), −0.10 (4 at 7.99 Å, parallel).", "All of one atom's couplings add up to: Fe −0.04 meV. In such a sum each counts as positive where it favours this order. In the model, parallel spins lie 0.37 meV per spin above this order, with the structure held.", "Cooled in UppASD, the model ends in another collinear order, 0.41 meV per spin below this order. In that state the Fe–Fe pairs at 7.99 Å that are parallel in this order have a mean cosine of −1.00.", "In a classical Monte Carlo (UppASD) the cooled state orders at 2.1 K, against 3.0 K in mean field. That state isn't the collinear order that was calculated. The Curie–Weiss temperature is −3.0 K for these classical spins."]}, "run_times": {"this_property": ["r²SCAN+U+rVV10 single point, 12 runs (spin-polarised): from 12 s (16 atoms, 3×3×3 k-mesh) to 48 s (32 atoms, 12 k-points) on 16 vCPUs, summing to 4.8 min.", "UppASD, classical Heisenberg Monte Carlo temperature scan with the model's ground state (2 spins and 6 couplings per cell, supercells of some thousands of spins): 33 s on 16 vCPUs (AMD EPYC).", "Together these used 85 vCPU-minutes."]}}